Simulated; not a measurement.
{"formula": "La2Ni8RhAl", "space_group": "Cmmm", "property": "orbital make-up of the electronic states", "method": {"name": "r²SCAN, with Löwdin's projections of the states", "program": "our DFT code", "known_error": "In our tests on 61 crystals, our DFT code and VASP agreed within 0.05 eV on a centre and 1 point on a share nine times in ten, but another choice of orbitals often changes a share by 10 to 60% of itself, and typically moves a centre by 0.1 eV, or by 0.3 for an early metal's d and 0.7 for a metal's p."}, "notes": ["Our DFT code projects the states on free atoms' orbitals, made orthogonal by Löwdin's method, and our own script averages over energy, so counts and shares are approximate.", "A shell's centre is the mean energy of the middle 80% of its filled states, over all its element's atoms, and its marks are the means around their 10% and 90% points. Its count includes its share of the bonds, so a formally empty shell has one too.", "Energies are from the Fermi level, and states are counted down to −12 eV, or −17 for La 5d and Al 3p. A shell may have gaps between its marks, so its centre is a mean and needn't be a level. Weight in a distant band can pull a mark far out, and the centre too.", "Densities of states are of both spins, and are converged to about 5%, except beside narrow peaks and in dips. Those at the Fermi level are averaged over about 0.1 eV, so beside a steep edge they take in its tail.", "The rest of the states lies in shells that aren't named, such as most elements' outer s, or in no orbital, as between the atoms. Most metals' empty p shells aren't projected on, so their neighbours' counts and shares take in part of that weight.", "The d shell of La is wide enough to take in part of the neighbours' states, so its weight in the filled states and at the Fermi level can be too high.", "The f shell of La is empty in the free atom, so its count is mixed in from other states, and its weight in the filled states and at the Fermi level depends much on the projection."], "caution": "The crystal's structure or ground state is in some doubt; see the notes after the results.", "values": {"filled_shells": {"La 5d": {"electrons_per_atom": 2.5, "centre_eV": -2.79, "lower_mark_eV": -5.2, "upper_mark_eV": -0.8}, "La 4f": {"electrons_per_atom": 0.2, "centre_eV": -1.8, "lower_mark_eV": -3.6, "upper_mark_eV": -0.5}, "Ni 3d": {"electrons_per_atom": 8.8, "centre_eV": -1.78, "lower_mark_eV": -3.3, "upper_mark_eV": -0.6}, "Rh 4d": {"electrons_per_atom": 8.4, "centre_eV": -2.61, "lower_mark_eV": -4.3, "upper_mark_eV": -0.6}, "Al 3p": {"electrons_per_atom": 2.4, "centre_eV": -3.32, "lower_mark_eV": -6.8, "upper_mark_eV": -0.9}}, "states_at_the_fermi_level_per_eV_per_atom": 0.7, "mean_states_per_eV_per_atom_in_ranges_from_the_fermi_level": {"−1.5 to 0 eV": 1.98, "−0.3 to 0 eV": 0.87, "0 to 0.3 eV": 0.67, "0 to 1.5 eV": 0.56}, "shares_at_the_fermi_level_percent": {"Ni 3d": 67, "Rh 4d": 10, "La 5d": 8, "Al 3p": 4, "La 4f": 1, "the rest": 11}, "states_at_the_fermi_level_per_eV_per_atom_of_its_element": {"La 5d": 0.33, "La 4f": 0.046, "Ni 3d": 0.7, "Rh 4d": 0.82, "Al 3p": 0.33}}, "structure": {"cell": {"a": 5.001, "b": 8.756, "c": 8.046}, "sites": [["La", "4k", 0, 0, 0.2339], ["Ni", "4e", 0.25, 0.25, 0], ["Ni", "4f", 0.25, 0.25, 0.5], ["Ni", "8n", 0, 0.3243, 0.2536], ["Rh", "2b", 0.5, 0, 0], ["Al", "2c", 0.5, 0, 0.5]], "relaxed_in": "r²SCAN", "starting_structure": "a calculated one, made by putting other elements into a structure from the Materials Project or the Crystallography Open Database and relaxing it with the learned potential PET-OMat"}, "ground_state": {"method": "r²SCAN", "program": "our DFT code", "energy_above_hull_meV_per_atom": 51, "magnetic_order": "ferromagnetic"}, "notes_on_the_results": {"notes": ["Within 1.5 eV of the Fermi level the density of states, per eV and atom and averaged over about 0.1 eV, is highest (3.11) at −0.85 eV. Within 1.5 eV of the Fermi level it is lowest (0.44) at +0.70 eV.", "The remaining notes are on the crystal's structure and ground state.", "DFT often gives a metal weak moments that the real one lacks, so this one's may not be real."]}, "run_times": {"this_property": ["Our DFT code, r²SCAN single point with density of states (12 atoms, 320 k-points, 1,800-point k-mesh for the density of states, spin-polarised): 86 s on 16 vCPUs (AMD EPYC)."]}}